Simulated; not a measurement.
{"material": "Sn(100) on TaC(001) (rock salt structure)", "family": "metal films on conducting carbides and nitrides", "design": {"metal": "Sn(100)", "substrate": "TaC(001)"}, "interface": "Sn(100) on TaC(001) (rock salt structure)", "metal_structure": "β-tin", "model": "A clean film on a clean face, at 0 K. It is strained to a common cell with at least six of its atoms to a layer, and never to a smaller one or a multiple of that, even where the two lattices match, so it usually meets the face at many different sites. The work of adhesion is the work to part them, or twice the metal's surface energy if that is less. The contact angle follows from it by the Young–Dupré equation.", "method": "r²SCAN+rVV10 with PAW at 450 eV, in the DFT code. The learned potential PET-MAD searched for the face's reconstruction and the film's placing, and DFT relaxed the lowest that it found, with the ceramic's lower half held and the film's outer layers rigid. There is no dipole correction. Each material's crystal and surface energy, and an insulator's band edges, were calculated once beforehand, and aren't among this design's timed runs.", "check_against_measurements": {"summary": "The work of adhesion was compared with published wetting, mostly read at second hand (Samsonov 1980, Xiao 1996, Nicholas 1998, Frage 2002, and others). Nearly all is of liquid drops, whose works were divided by 0.78, the median ratio of the liquids' measured tensions to the calculated surface energies. Only six pairs on these crystals were scored, too few for a verdict. Changes between Ag, Cu, Co and Ni on TiN were 0.89 J/m² off, against 1.68 for predicting none. The one change of substrate was 2.7 J/m² off, against a single doubtful angle for Co on ZrN, so the least change is supported only for a change of metal. On TiN and TiC, Ag, Cu, Co and Sn came out 0.5 to 1.2 J/m² too high. Pairs that reacted in the laboratory or were disputed were left out, though some are allowed here, such as Co on TiC. The angle was not scored, and the height is unchecked. Those six are all on the rock salt structure. Two that were found later, Cu on Mo₂C and Ag on Ti₂SnC, were missed by 0.1 and 0.2 J/m². The second was calculated to wet fully, so its value is just twice silver's surface energy. The other structures are unchecked, as are films of Sb, Bi and compounds.", "properties": {"work of adhesion": {"bar": "missed, with an error in a change of 1.30 J/m² where at most 0.45 was allowed, on 4 independent changes where 8 were needed", "least_change_taken_as_resolved": "1.5 J/m²"}}}, "work_of_adhesion_J_per_m2": 1.19, "work_to_part_J_per_m2": 1.19, "work_to_part_before_sides_relax_J_per_m2": 1.44, "work_to_part_by_PET_MAD_J_per_m2": 0.65, "contact_angle_degrees": 0, "metal_surface_energy_J_per_m2": 0.59, "ceramic_surface_energy_mean_of_both_faces_J_per_m2": 2.14, "first_layer_above_highest_ceramic_atom_angstrom": 2.74, "first_layer_to_nearest_ceramic_atom": {"Sn–C": {"least_angstrom": 2.51, "mean_angstrom": 3.1}, "Sn–Ta": {"least_angstrom": 3.04, "mean_angstrom": 3.19}}, "area_angstrom2": 109.1, "film_principal_strains": [0.0541, -0.0679], "angle_as_laid_between_film_shortest_in_plane_bond_and_face_shortest_repeat_degrees": 0.0, "k_mesh": [3, 3, 1], "structure_relaxed_by_PET_MAD": {"cell_angstrom": [[3.15, 9.449, 0.0], [-9.449, 6.299, 0.0], [0.0, 0.0, 29.507]], "elements": ["C", "C", "C", "C", "C", "C", "C", "C", "C", "C", "C", "Ta", "Ta", "Ta", "Ta", "Ta", "Ta", "Ta", "Ta", "Ta", "Ta", "Ta", "C", "C", "C", "C", "C", "C", "C", "C", "C", "C", "C", "Ta", "Ta", "Ta", "Ta", "Ta", "Ta", "Ta", "Ta", "Ta", "Ta", "Ta", "C", "C", "C", "C", "C", "C", "C", "C", "C", "C", "C", "Ta", "Ta", "Ta", "Ta", "Ta", "Ta", "Ta", "Ta", "Ta", "Ta", "Ta", "C", "C", "C", "C", "C", "C", "C", "C", "C", "C", "C", "Ta", "Ta", "Ta", "Ta", "Ta", "Ta", "Ta", "Ta", "Ta", "Ta", "Ta", "Sn", "Sn", "Sn", "Sn", "Sn", "Sn", "Sn", "Sn", "Sn", "Sn", "Sn", "Sn", "Sn", "Sn", "Sn", "Sn", "Sn", "Sn", "Sn", "Sn", "Sn", "Sn", "Sn", "Sn", "Sn", "Sn", "Sn", "Sn", "Sn", "Sn", "Sn", "Sn", "Sn", "Sn", "Sn", "Sn", "Sn", "Sn", "Sn", "Sn", "Sn", "Sn", "Sn", "Sn", "Sn", "Sn", "Sn", "Sn"], "positions_angstrom": [[-4.726, 7.873, 5.5], [-4.726, 11.023, 5.5], [-4.726, 14.172, 5.5], [-1.576, 4.724, 5.5], [-1.576, 7.873, 5.5], [-1.576, 11.023, 5.5], [-4.726, 4.724, 5.5], [-7.875, 7.873, 5.5], [1.574, 4.724, 5.5], [1.574, 7.873, 5.5], [-1.576, 1.574, 5.5], [-6.3, 6.298, 5.703], [-6.3, 9.448, 5.703], [-6.3, 12.598, 5.703], [-3.15, 3.149, 5.703], [-3.15, 6.298, 5.703], [-3.15, 9.448, 5.703], [-3.15, 12.598, 5.703], [3.149, 9.448, 5.703], [-0.001, 3.149, 5.703], [-0.001, 6.298, 5.703], [-0.001, 9.448, 5.703], [-6.299, 6.299, 7.799], [-6.299, 9.449, 7.799], [-6.299, 12.599, 7.799], [-3.15, 3.15, 7.799], [-3.15, 6.299, 7.799], [-3.15, 9.449, 7.799], [-3.15, 12.599, 7.799], [0.0, 0.0, 7.799], [0.0, 3.15, 7.799], [0.0, 6.299, 7.799], [0.0, 9.449, 7.799], [-4.724, 7.874, 7.799], [-4.724, 11.024, 7.799], [-4.724, 14.173, 7.799], [-1.575, 4.724, 7.799], [-1.575, 7.874, 7.799], [-1.575, 11.024, 7.799], [-4.724, 4.724, 7.799], [-7.874, 7.874, 7.799], [1.575, 4.724, 7.799], [1.575, 7.874, 7.799], [-1.575, 1.575, 7.799], [-4.728, 7.876, 10.042], [-4.725, 11.027, 10.054], [-4.723, 14.172, 10.071], [-1.574, 4.729, 10.069], [-1.572, 7.873, 10.054], [-1.569, 11.025, 10.041], [-4.723, 4.726, 10.053], [-7.876, 7.876, 10.054], [1.575, 4.732, 10.071], [1.577, 7.87, 10.071], [-1.57, 1.575, 10.053], [-6.301, 6.298, 9.98], [-6.304, 9.465, 9.99], [-6.301, 12.602, 10.03], [-3.146, 3.154, 9.979], [-3.142, 6.302, 9.987], [-3.149, 9.451, 9.977], [-3.156, 12.6, 9.988], [0.001, -0.01, 9.993], [0.003, 3.163, 9.992], [0.005, 6.298, 10.028], [0.006, 9.436, 9.989], [-6.29, 6.308, 12.266], [-6.288, 9.444, 12.293], [-6.292, 12.598, 12.375], [-3.156, 3.147, 12.265], [-3.155, 6.311, 12.286], [-3.148, 9.452, 12.28], [-3.142, 12.592, 12.29], [3.151, 9.457, 12.291], [-0.001, 3.146, 12.285], [-0.005, 6.307, 12.374], [-0.009, 9.459, 12.296], [-4.735, 7.871, 12.173], [-4.697, 11.009, 12.19], [-4.688, 14.198, 12.199], [-1.61, 4.707, 12.195], [-1.602, 7.895, 12.19], [-1.562, 11.036, 12.172], [-4.723, 4.728, 12.185], [-7.873, 7.868, 12.18], [1.575, 4.682, 12.208], [1.573, 7.921, 12.207], [-1.572, 1.588, 12.18], [-5.208, 7.566, 15.151], [-4.168, 10.622, 15.168], [-9.479, 12.265, 14.797], [-3.105, 13.802, 15.056], [-8.342, 15.439, 15.076], [-7.395, 18.514, 15.08], [-2.153, 8.228, 15.168], [-1.123, 11.29, 15.156], [-6.296, 12.868, 14.789], [-0.062, 14.509, 15.06], [-5.253, 16.081, 15.068], [-7.448, 9.7, 15.069], [-3.108, 5.186, 18.095], [-2.009, 8.386, 18.106], [-7.33, 10.032, 18.084], [-1.075, 11.523, 18.1], [-6.218, 13.14, 18.132], [-5.124, 16.358, 18.111], [-5.248, 7.358, 18.099], [-4.313, 10.492, 18.105], [-9.566, 12.022, 18.129], [-3.23, 13.687, 18.094], [-8.445, 15.134, 18.089], [-7.497, 18.254, 18.107], [-5.13, 7.857, 21.074], [-4.08, 11.007, 21.074], [-9.33, 12.581, 21.074], [-3.031, 14.156, 21.074], [-8.28, 15.731, 21.074], [-7.23, 18.881, 21.074], [-2.243, 7.857, 21.074], [-1.193, 11.007, 21.074], [-6.443, 12.582, 21.074], [-0.143, 14.156, 21.074], [-5.393, 15.731, 21.074], [-7.493, 9.432, 21.074], [-3.031, 5.495, 24.007], [-1.981, 8.644, 24.007], [-7.23, 10.219, 24.007], [-0.931, 11.794, 24.007], [-6.18, 13.369, 24.007], [-5.13, 16.518, 24.007], [-5.393, 7.07, 24.007], [-4.343, 10.219, 24.007], [-9.592, 11.794, 24.007], [-3.293, 13.369, 24.007], [-8.542, 14.944, 24.007], [-7.492, 18.093, 24.007]]}, "structure_relaxed_by_DFT": {"cell_angstrom": [[3.15, 9.449, 0.0], [-9.449, 6.299, 0.0], [0.0, 0.0, 29.507]], "elements": ["C", "C", "C", "C", "C", "C", "C", "C", "C", "C", "C", "Ta", "Ta", "Ta", "Ta", "Ta", "Ta", "Ta", "Ta", "Ta", "Ta", "Ta", "C", "C", "C", "C", "C", "C", "C", "C", "C", "C", "C", "Ta", "Ta", "Ta", "Ta", "Ta", "Ta", "Ta", "Ta", "Ta", "Ta", "Ta", "C", "C", "C", "C", "C", "C", "C", "C", "C", "C", "C", "Ta", "Ta", "Ta", "Ta", "Ta", "Ta", "Ta", "Ta", "Ta", "Ta", "Ta", "C", "C", "C", "C", "C", "C", "C", "C", "C", "C", "C", "Ta", "Ta", "Ta", "Ta", "Ta", "Ta", "Ta", "Ta", "Ta", "Ta", "Ta", "Sn", "Sn", "Sn", "Sn", "Sn", "Sn", "Sn", "Sn", "Sn", "Sn", "Sn", "Sn", "Sn", "Sn", "Sn", "Sn", "Sn", "Sn", "Sn", "Sn", "Sn", "Sn", "Sn", "Sn", "Sn", "Sn", "Sn", "Sn", "Sn", "Sn", "Sn", "Sn", "Sn", "Sn", "Sn", "Sn", "Sn", "Sn", "Sn", "Sn", "Sn", "Sn", "Sn", "Sn", "Sn", "Sn", "Sn", "Sn"], "positions_angstrom": [[-4.726, 7.873, 5.5], [-4.726, 11.023, 5.5], [-4.726, 14.172, 5.5], [-1.576, 4.724, 5.5], [-1.576, 7.873, 5.5], [-1.576, 11.023, 5.5], [-4.726, 4.724, 5.5], [-7.875, 7.873, 5.5], [1.574, 4.724, 5.5], [1.574, 7.873, 5.5], [-1.576, 1.574, 5.5], [-6.3, 6.298, 5.703], [-6.3, 9.448, 5.703], [-6.3, 12.598, 5.703], [-3.15, 3.149, 5.703], [-3.15, 6.298, 5.703], [-3.15, 9.448, 5.703], [-3.15, 12.598, 5.703], [3.149, 9.448, 5.703], [-0.001, 3.149, 5.703], [-0.001, 6.298, 5.703], [-0.001, 9.448, 5.703], [-6.299, 6.299, 7.799], [-6.299, 9.449, 7.799], [-6.299, 12.599, 7.799], [-3.15, 3.15, 7.799], [-3.15, 6.299, 7.799], [-3.15, 9.449, 7.799], [-3.15, 12.599, 7.799], [0.0, 0.0, 7.799], [0.0, 3.15, 7.799], [0.0, 6.299, 7.799], [0.0, 9.449, 7.799], [-4.724, 7.874, 7.799], [-4.724, 11.024, 7.799], [-4.724, 14.173, 7.799], [-1.575, 4.724, 7.799], [-1.575, 7.874, 7.799], [-1.575, 11.024, 7.799], [-4.724, 4.724, 7.799], [-7.874, 7.874, 7.799], [1.575, 4.724, 7.799], [1.575, 7.874, 7.799], [-1.575, 1.575, 7.799], [-4.729, 7.872, 10.032], [-4.723, 11.023, 10.036], [-4.729, 14.169, 10.063], [-1.571, 4.725, 10.061], [-1.577, 7.871, 10.036], [-1.572, 11.023, 10.03], [-4.725, 4.723, 10.06], [-7.873, 7.87, 10.054], [1.572, 4.722, 10.062], [1.576, 7.874, 10.061], [-1.577, 1.575, 10.052], [-6.298, 6.295, 9.974], [-6.298, 9.458, 9.975], [-6.305, 12.594, 9.998], [-3.154, 3.149, 9.973], [-3.146, 6.301, 9.974], [-3.15, 9.447, 9.968], [-3.155, 12.594, 9.974], [-0.005, -0.002, 9.984], [0.004, 3.148, 9.984], [0.005, 6.301, 9.997], [-0.003, 9.437, 9.974], [-6.297, 6.299, 12.233], [-6.282, 9.446, 12.242], [-6.299, 12.591, 12.338], [-3.153, 3.147, 12.232], [-3.149, 6.313, 12.236], [-3.15, 9.448, 12.24], [-3.151, 12.581, 12.236], [3.139, 9.448, 12.24], [0.008, 3.148, 12.239], [-0.002, 6.305, 12.331], [-0.018, 9.45, 12.242], [-4.746, 7.857, 12.153], [-4.683, 10.995, 12.164], [-4.687, 14.186, 12.179], [-1.612, 4.71, 12.175], [-1.618, 7.897, 12.164], [-1.553, 11.037, 12.153], [-4.724, 4.724, 12.178], [-7.878, 7.854, 12.173], [1.588, 4.673, 12.191], [1.554, 7.924, 12.19], [-1.572, 1.595, 12.172], [-5.169, 7.578, 15.152], [-4.206, 10.612, 15.157], [-9.495, 12.235, 14.844], [-3.111, 13.837, 15.108], [-8.253, 15.429, 15.106], [-7.454, 18.467, 15.118], [-2.102, 8.255, 15.159], [-1.139, 11.283, 15.151], [-6.278, 12.91, 14.824], [-0.055, 14.474, 15.109], [-5.163, 16.138, 15.114], [-7.509, 9.723, 15.104], [-3.074, 5.18, 18.086], [-1.976, 8.396, 18.075], [-7.405, 9.972, 18.075], [-1.079, 11.509, 18.071], [-6.239, 13.033, 18.118], [-5.144, 16.287, 18.098], [-5.236, 7.354, 18.072], [-4.34, 10.469, 18.074], [-9.524, 12.126, 18.111], [-3.241, 13.684, 18.085], [-8.358, 15.185, 18.074], [-7.472, 18.321, 18.096], [-5.127, 7.855, 21.061], [-4.077, 11.005, 21.061], [-9.327, 12.58, 21.061], [-3.028, 14.154, 21.061], [-8.277, 15.729, 21.061], [-7.227, 18.879, 21.061], [-2.24, 7.855, 21.061], [-1.19, 11.005, 21.061], [-6.44, 12.58, 21.061], [-0.14, 14.154, 21.061], [-5.39, 15.729, 21.061], [-7.49, 9.43, 21.061], [-3.028, 5.493, 23.994], [-1.978, 8.643, 23.994], [-7.227, 10.217, 23.994], [-0.928, 11.792, 23.994], [-6.177, 13.367, 23.994], [-5.127, 16.517, 23.994], [-5.39, 7.068, 23.994], [-4.34, 10.217, 23.994], [-9.589, 11.792, 23.994], [-3.29, 13.367, 23.994], [-8.539, 14.942, 23.994], [-7.489, 18.092, 23.994]]}, "run_times": ["search of a film's placings with PET-MAD (136 atoms): 51 s on 16 vCPUs (AMD EPYC).", "r²SCAN+rVV10 relaxation of a slab, 5 runs (48 to 136 atoms): 77 to 563 s each on 16 vCPUs (AMD EPYC, Intel Xeon)."]}